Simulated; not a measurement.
{"formula": "Pt", "space_group": "Fm-3m", "property": "relaxed structure and ground state", "method": {"name": "vdW-DF2", "program": "VASP 6.6.1", "in_general": "The crystal is relaxed with density functional theory in VASP, a plane-wave PAW code, using vdW-DF2, a nonlocal van der Waals functional, with spin. DFT starts from a learned potential's guess (PET-MAD or PET-OMat) where that lies near the starting structure, and from the starting structure too where the guess goes far. A few collinear magnetic orders are tried wherever a moment survives, and the relaxation keeps the starting symmetry unless such an order lowers it. All this is at 0 K, for perfectly ordered crystals, without zero-point energy, spin–orbit coupling or a Hubbard U. VASP gives the energies, forces and stresses, and our own optimiser moves the atoms and the cell, with the stress corrected for the finite cutoff."}, "structure": {"cell": {"a": 4.113}, "sites": [["Pt", "4a", 0, 0, 0]], "relaxed_in": "vdW-DF2", "starting_structure": "a measured one from the Crystallography Open Database", "before_relaxation": {"space_group": "Fm-3m", "cell": {"a": 3.922}, "sites": [["Pt", "4a", 0, 0, 0]]}}, "values": {"volume_Å3_per_atom": 17.39, "density_g_per_cm3": 18.63, "formation_energy_eV_per_atom": 0.0, "band_gap_eV": 0.0, "magnetic_order": "none"}, "measured": ["Measured at an unlisted temperature: a = 3.922 Å (Ochi et al., Inorganic Chemistry, 2013; COD 4334349). The relaxed volume is 15.3% larger."], "notes_on_the_results": {"notes": ["Relaxed Pt: space group Fm-3m, 1 atom in the primitive cell, 17.39 Å³ per atom, 18.63 g/cm³", "Neighbours: Pt has 12 Pt at 2.91 Å [cuboctahedron].", "Formation energy: 0.000 eV per atom, from fcc Pt (space group Fm-3m).", "Magnetism: no moments.", "This is the lowest state found from four collinear starts. On the structure relaxed from parallel spins, rougher runs with fewer k-points give the states these energies in meV per Pt: parallel (0.3 μB on Pt), −1.9; no moments, 0. With each relaxed and with the full k-points, none of them keeps its moments.", "Band gap (vdW-DF2): none, so it is a metal. The density of states at the Fermi level, averaged over about 0.1 eV, is 2.47 per eV per atom."]}, "run_times": {"this_calculation": ["VASP, vdW-DF2 single point, 6 runs (light settings): from 10 s (1 atom, 13×13×13 k-mesh) to 36 s (2 atoms, 1,372 k-points, spin-polarised) on 16 vCPUs, summing to 2.0 min.", "The learned potential PET-OMat, finite-difference Hessian to precondition DFT's relaxation, 5 runs (1 atom): 7 to 10 s each on 4 vCPUs (AMD EPYC), summing to 42 s.", "VASP, vdW-DF2 relaxation, 5 runs (1 atom, 3 steps): from 44 s (18×18×18 k-mesh) to 87 s (18×18×18 k-mesh, spin-polarised) on 16 vCPUs, summing to 5.3 min.", "VASP, vdW-DF2 single point with band energies (1 atom, 14×14×14 k-mesh, bands at 199 k-points): 26 s on 16 vCPUs (AMD EPYC).", "Together these used 2.1 vCPU-hours."]}}